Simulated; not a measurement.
{"material": "amorphous Zn₅₃Si₂₀Sn₁₉Ga₈ oxide", "family": "amorphous oxide semiconductors", "design": {"base": "Zn", "second": "Sn", "second_percent": 19, "third": "Si", "third_percent": 20, "fourth": "Ga", "fourth_percent": 8}, "nominal_atomic_percent": {"Ga": 3.29, "O": 58.85, "Si": 8.23, "Sn": 7.82, "Zn": 21.81}, "method": "One cell of this glass, which learned potentials quenched from the melt and DFT then relaxed. One cell's values scatter about the glass's. Springs kept the hot anions from pairing. So fast a quench leaves more disorder than a real glass has, and the composition may really crystallise or unmix. VASP then calculated the cells in r²SCAN+rVV10 at one k-point, without spin. A cell counts as relaxed if no force is over 0.15 eV/Å. A learned potential proposes how the ions follow a strain or a field, and directions in which it slides are pinned. That can leave one cell's modulus a fifth too high. The moduli are Voigt's averages, an upper bound. Neighbours are counted within 1.32 times the cation's usual distance to its three nearest anions, and their means are over the cations. The mean bond length averages each kind of bond's median. The formation energy is from the elements' crystals and molecules, whose runs had their own cutoff and k-meshes, with no correction. The electrons' responses are plain r²SCAN's. The spectrum is of independent electrons on a finer mesh, with the empty bands raised by HSE06's shift. Tauc's line is fitted where α is 30,000 to 200,000 per cm, and no gap is given where it ends well below the cells' lowest transitions. The index is at 633 nm, from ε∞ in a finite field, with that spectrum's dispersion.", "check_against_measurements": {"summary": "Against measurements on dense films and bulk glasses of oxides and oxynitrides, this method's mean error, and its root-mean-square error in a change, were: density 1% low and 5% (45 cases); Young's modulus 18% low and 21% (29 cases); index 1% high and 3% (34 cases); dielectric constant κ 3% low and 37% (76 cases); Tauc gap 13% low and 23% (31 cases, and 1 with no value). Over amorphous materials of all sorts, they were 1% high and 2% for 50 bond lengths, and 1% high and 13% for 53 coordination numbers. No formation energy or thermal conductivity was compared.", "properties": {"density": {"bar": "met", "least_change_taken_as_resolved": "12%"}, "Young's modulus": {"bar": "missed, with an error in a change of 21% (23% among films), against a bar of 11% and 64% for predicting no change", "least_change_taken_as_resolved": "26%"}, "refractive index": {"bar": "missed, with an error in a change of 4.1% among films, against a bar of 3.5% and 19% for predicting no change", "least_change_taken_as_resolved": "7%"}, "dielectric constant κ": {"bar": "missed, with an error in a change of 37% (45% among films), against a bar of 15% and 90% for predicting no change", "least_change_taken_as_resolved": "57%"}, "mean bond length": {"bar": "missed, with an error in a change of 2.7% among films, against a bar of 2% and 22% for predicting no change", "least_change_taken_as_resolved": "4%"}, "mean coordination number": {"bar": "missed, with an error in a change of 13% (15% among films), against a bar of 10% and 69% for predicting no change", "least_change_taken_as_resolved": "17%"}}}, "atoms_in_the_cell": {"Ga": 2, "O": 59, "Si": 9, "Sn": 8, "Zn": 22}, "density_g_per_cm3": 4.874, "youngs_modulus_gpa": 94.08, "mean_coordination": 4.488, "mean_bond_length_angstrom": 1.941, "formation_energy_ev_per_atom": -2.006, "bulk_modulus_gpa": 79.931, "shear_modulus_gpa": 36.078, "failures": [], "structure_from_the_learned_potential": {"cubic_cell_side_angstrom": 10.866, "positions_angstrom": {"Ga": [[8.178, 10.843, 9.747], [3.443, 8.598, 4.614]], "O": [[0.064, 8.709, 1.81], [8.872, 10.05, 0.32], [4.209, 3.596, 4.533], [8.278, 1.729, 1.474], [5.819, 7.994, 10.171], [2.237, 4.74, 6.372], [9.284, 8.941, 5.903], [8.191, 9.736, 8.214], [4.807, 9.319, 3.653], [2.46, 7.138, 0.364], [7.16, 4.664, 0.784], [0.461, 1.831, 1.645], [2.394, 3.875, 8.812], [7.238, 1.655, 3.884], [5.819, 0.73, 1.889], [3.684, 6.8, 8.651], [9.394, 4.663, 2.995], [0.994, 5.879, 8.5], [7.609, 0.035, 5.976], [4.429, 2.195, 7.618], [2.055, 8.11, 3.49], [6.664, 7.379, 7.621], [10.303, 6.707, 4.518], [9.944, 4.088, 0.081], [5.153, 0.761, 5.201], [0.448, 6.001, 2.094], [1.157, 3.671, 3.409], [4.618, 9.741, 7.557], [2.306, 9.748, 1.499], [10.589, 7.764, 9.85], [2.021, 0.852, 7.912], [4.824, 5.084, 10.321], [4.894, 3.828, 1.845], [9.09, 1.544, 9.756], [8.737, 7.052, 2.355], [0.8, 10.513, 3.674], [5.535, 4.918, 7.002], [7.752, 3.966, 8.849], [8.582, 4.932, 5.828], [2.215, 1.741, 5.49], [6.934, 2.552, 6.288], [10.395, 2.021, 4.872], [6.34, 0.007, 9.593], [2.947, 1.398, 2.688], [0.894, 8.354, 7.578], [10.148, 0.233, 7.225], [0.604, 10.65, 10.375], [2.637, 9.174, 9.457], [7.81, 10.156, 2.885], [9.597, 6.596, 7.623], [0.036, 3.621, 7.414], [6.269, 4.989, 3.737], [3.494, 1.554, 10.795], [3.777, 7.327, 5.885], [7.049, 7.395, 4.881], [2.685, 9.727, 5.924], [3.63, 5.71, 3.278], [6.088, 2.734, 10.495], [2.162, 4.293, 0.785]], "Si": [[0.045, 7.199, 8.381], [8.88, 10.215, 6.762], [1.374, 4.491, 7.725], [7.345, 0.827, 2.464], [5.674, 4.127, 0.396], [4.759, 4.545, 3.367], [6.717, 1.254, 5.373], [1.273, 9.332, 2.73], [10.007, 6.243, 3.016]], "Sn": [[8.259, 3.127, 10.644], [6.214, 9.094, 8.576], [8.8, 7.042, 5.818], [2.996, 8.346, 7.556], [0.344, 3.96, 1.549], [1.183, 1.611, 3.735], [3.562, 0.597, 6.543], [1.155, 8.721, 10.846]], "Zn": [[6.686, 9.023, 3.967], [5.577, 6.139, 8.787], [2.984, 2.087, 9.056], [0.453, 1.755, 6.633], [5.304, 0.908, 0.033], [9.172, 4.499, 7.73], [6.75, 4.337, 5.54], [8.899, 8.867, 1.738], [6.203, 3.061, 8.087], [7.586, 5.48, 2.446], [3.984, 7.991, 10.398], [9.628, 3.685, 4.684], [3.976, 3.818, 6.543], [2.34, 4.647, 4.495], [5.591, 6.801, 6.096], [0.714, 10.385, 8.417], [4.443, 0.333, 3.242], [2.782, 5.411, 10.068], [1.988, 0.638, 0.711], [3.187, 2.839, 1.432], [10.03, 0.754, 0.615], [2.335, 6.541, 2.163]]}}, "structure_relaxed_by_dft": {"cubic_cell_side_angstrom": 10.826, "positions_angstrom": {"Ga": [[8.321, 0.05, 9.522], [3.428, 8.548, 4.555]], "O": [[10.812, 8.642, 1.804], [8.608, 10.057, 0.271], [4.187, 3.569, 4.547], [8.288, 1.778, 1.503], [5.352, 9.279, 10.392], [2.262, 4.747, 6.437], [9.379, 8.87, 5.821], [8.179, 9.6, 8.133], [4.84, 9.241, 3.634], [2.428, 7.153, 0.331], [7.173, 4.696, 0.764], [0.467, 1.835, 1.669], [2.474, 3.847, 8.833], [7.209, 1.679, 3.874], [5.819, 0.726, 1.855], [3.658, 6.92, 8.729], [9.383, 4.642, 2.905], [0.896, 5.711, 8.654], [7.615, 10.782, 5.901], [4.432, 2.143, 7.572], [2.018, 8.034, 3.464], [6.366, 7.475, 7.94], [10.383, 6.644, 4.392], [9.949, 4.096, 0.06], [5.155, 0.713, 5.176], [0.452, 5.99, 1.941], [1.086, 3.691, 3.462], [4.46, 9.804, 7.522], [2.26, 9.636, 1.459], [10.477, 7.802, 9.667], [1.989, 0.961, 7.867], [4.818, 5.128, 10.347], [4.925, 3.849, 1.881], [9.235, 1.593, 9.757], [8.665, 7.034, 2.349], [0.775, 10.464, 3.615], [5.512, 5.033, 6.893], [7.707, 3.796, 8.767], [8.628, 4.858, 5.723], [2.214, 1.757, 5.433], [6.935, 2.462, 6.336], [10.334, 1.931, 4.836], [6.507, 0.494, 9.11], [2.946, 1.344, 2.669], [0.898, 7.902, 7.239], [10.116, 0.19, 7.27], [0.497, 10.613, 10.493], [2.268, 9.198, 9.217], [7.827, 10.154, 2.899], [9.489, 6.461, 7.584], [0.067, 3.542, 7.401], [6.261, 5.001, 3.816], [3.551, 1.398, 10.764], [3.79, 7.317, 5.867], [7.105, 7.443, 5.028], [2.616, 9.704, 5.824], [3.618, 5.704, 3.308], [6.069, 2.707, 10.523], [2.239, 4.23, 0.838]], "Si": [[0.022, 7.047, 8.291], [8.901, 10.102, 6.7], [1.39, 4.415, 7.773], [7.33, 0.85, 2.452], [5.686, 4.12, 0.413], [4.759, 4.547, 3.411], [6.715, 1.214, 5.351], [1.231, 9.254, 2.709], [9.991, 6.224, 2.891]], "Sn": [[8.26, 3.138, 10.603], [6.098, 9.331, 8.533], [8.932, 6.956, 5.71], [2.872, 8.292, 7.439], [0.389, 3.932, 1.525], [1.177, 1.596, 3.71], [3.512, 0.6, 6.487], [1.028, 8.649, 10.799]], "Zn": [[6.722, 9.037, 4.038], [5.394, 5.916, 8.654], [3.071, 2.06, 9.068], [0.449, 1.728, 6.599], [5.32, 0.494, 10.808], [9.121, 4.373, 7.658], [6.774, 4.268, 5.63], [8.782, 8.85, 1.682], [6.32, 2.409, 8.27], [7.55, 5.399, 2.488], [3.852, 8.177, 10.311], [9.69, 3.647, 4.578], [4.041, 3.798, 6.57], [2.324, 4.615, 4.554], [5.631, 6.894, 6.158], [0.748, 10.527, 8.562], [4.463, 0.303, 3.22], [2.751, 5.413, 10.088], [1.984, 0.616, 0.765], [3.323, 2.748, 1.392], [9.917, 0.748, 0.721], [2.362, 6.486, 2.131]]}}, "run_times": ["melt and quench on the learned potential PET-MAD-S 1.6 (with VASP's single points, to correct its pressure), 6 runs (99 to 102 atoms): 1,830 to 6,448 s each on 16 vCPUs (AMD EPYC, Intel Xeon).", "r²SCAN+rVV10 relaxation in VASP, 6 runs (99 to 102 atoms): 680 to 5,219 s each on 16 vCPUs (AMD EPYC, Intel Xeon).", "r²SCAN response to a field in VASP, 4 runs (100 to 102 atoms): 1,350 to 3,319 s each on 16 vCPUs (AMD EPYC, Intel Xeon).", "r²SCAN+rVV10 force constants in VASP, 4 runs (100 to 102 atoms): 1,569 to 2,570 s each on 16 vCPUs (AMD EPYC, Intel Xeon).", "r²SCAN+rVV10 elastic constants in VASP, 6 runs (99 to 102 atoms): 2,260 to 4,633 s each on 16 vCPUs (AMD EPYC, Intel Xeon).", "HSE06 levels in VASP, 4 runs (100 to 102 atoms): 234 to 436 s each on 16 vCPUs (AMD EPYC, Intel Xeon).", "r²SCAN optical spectrum in VASP, 4 runs (100 to 102 atoms): 1,508 to 3,968 s each on 16 vCPUs (AMD EPYC, Intel Xeon)."]}